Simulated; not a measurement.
{"formula": "SrLa2Te4", "space_group": "Imma", "property": "spin–orbit splittings at the band edges", "method": {"name": "r²SCAN with spin–orbit coupling", "program": "dft", "known_error": "In our tests on 11 semiconductors with no atom heavier than tellurium, r²SCAN's split-off energies were typically 5% under the measured ones (in Carrier and Wei, arXiv:cond-mat/0403409), while its gaps are usually too narrow, and its spin splittings have had only one test against measurement (Sakano et al., arXiv:1205.3005)."}, "notes": ["The bands, and so the gap, were made self-consistent with spin–orbit coupling, with no atom moved.", "The crystal has an inversion, which with time reversal keeps every level twofold, so no band's spins are split.", "The remaining notes are on the crystal's structure and ground state.", "The gap in r²SCAN+rVV10 is typically 20 to 30% too narrow, by our tests.", "With spin–orbit coupling a gap in r²SCAN+rVV10 is usually too narrow, so it needn't be nearer the real one than the gap without."], "values": {"r²SCAN_gap_without_the_coupling_eV": 1.27, "r²SCAN_gap_with_the_coupling_eV": 1.04, "valence_top_at": "Γ", "conduction_bottom_at": "Γ", "valence_spin_splitting_meV": 0, "valence_spin_splitting_coefficient_α_eV_Å": 0, "conduction_spin_splitting_meV": 0, "conduction_spin_splitting_coefficient_α_eV_Å": 0}, "structure": {"cell": {"a": 9.306, "b": 9.302, "c": 12.926}, "sites": [["Sr", "4a", 0, 0, 0], ["La", "4b", 0, 0, 0.5], ["La", "4c", 0.25, 0.25, 0.25], ["Te", "8h", 0, 0.0096, 0.2541], ["Te", "8i", 0.2434, 0.25, 0.5022]], "relaxed_in": "r²SCAN+rVV10", "starting_structure": "a calculated one from the Alexandria database"}, "ground_state": {"method": "r²SCAN+rVV10", "program": "dft", "energy_above_hull_meV_per_atom": 87, "magnetic_order": "none"}, "notes_on_the_results": {"notes": ["Without the coupling, the valence edge at Γ has three levels within 170 meV. With it, the second pair of levels there lies 115 meV lower than the first, and the third 634 meV lower. The closest fit to one threefold level has a split-off energy of 562 meV. That doesn't count as a value, since without the coupling another level lies 533 meV lower, and the coupling here may be strong enough to mingle the two.", "Without the coupling, the conduction edge isn't a threefold level that lies clear of the other bands, so it gets no split-off energy.", "The remaining notes are on the crystal's structure and ground state.", "The crystal lies 87 meV per atom above another structure of this formula, one built by analogy in space group I-42d."]}, "run_times": {"this_property": ["r²SCAN single point, 2 runs (14 atoms): 18 s (16 k-points) and 26 s (72 k-points) on 4 vCPUs (Intel Xeon).", "r²SCAN single point with band energies (14 atoms, 16 k-points, bands at 55 k-points): 18 s on 16 vCPUs (Intel Xeon).", "r²SCAN single point with band energies (14 atoms, 16 k-points, bands at 4 k-points): 24 s on 4 vCPUs (Intel Xeon).", "r²SCAN+SOC single point with band energies (14 atoms, 16 k-points, with a search for the band edges over many further k-points): 34 s on 16 vCPUs (Intel Xeon).", "Together these used 18 vCPU-minutes."]}}